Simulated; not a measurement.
{"formula": "AgBO2", "space_group": "C2/c", "property": "refractive index and optical absorption", "method": {"name": "r²SCAN+rVV10 by independent particles, moved to HSE06's gap, without excitons, local fields, phonons or spin–orbit coupling", "program": "dft", "known_error": "In our tests on 54 crystals with direct gaps over 1.2 eV, it missed the refractive index measured below the gap by 3% on average, while Abbe numbers were about a quarter too high, and absorption near the edge was often only half the measured."}, "notes": ["The onsets share the error of HSE06's gap. In our tests on 80 compounds of Cu or Ag, HSE06 missed the measured gap by 0.35 eV on average, and was usually too narrow.", "The remaining notes are on the crystal's structure and ground state.", "r²SCAN+rVV10 puts Cu's and Ag's filled d levels too high, so such a compound's gap is typically 0.8 to 1.5 eV too narrow, and can close."], "caution": "Some of these results are doubtful; see the notes after them.", "values": {"refractive_index_at_long_wavelengths": 1.86, "electronic_permittivity": 3.48, "refractive_index_at_589_nm": 1.9, "refractive_index_at_589_nm_by_polarisation": {"nearly perpendicular to the bc plane": 1.88, "along b": 1.9, "at 8° from c": 1.93}, "birefringence_at_long_wavelengths": 0.049, "birefringence_at_589_nm": 0.055, "abbe_number": 29, "onset_of_direct_absorption_at_1_per_μm_eV": 4.08, "onset_above_band_gap_eV": 0.89, "onset_of_direct_absorption_at_10_per_μm_eV": 4.78, "direct_absorption_at_589_nm_per_μm": 0, "efficiency_of_an_ideal_solar_cell_0.5_μm_thick_by_direct_absorption_percent": 0.7}, "structure": {"cell": {"a": 6.25, "b": 8.13, "c": 4.022, "beta": 110.76}, "sites": [["Ag", "4e", 0, 0.1245, 0.25], ["B", "4e", 0, 0.5022, 0.25], ["O", "8f", 0.1294, 0.4054, 0.5698]], "relaxed_in": "r²SCAN+rVV10", "starting_structure": "a calculated one from the Alexandria database"}, "ground_state": {"method": "r²SCAN+rVV10", "program": "dft", "energy_above_hull_meV_per_atom": 87, "magnetic_order": "none"}, "notes_on_the_results": {"notes": ["Every transition is moved up by 1.23 eV, which makes the least direct gap 3.28 eV, as in HSE06. The band gap in HSE06 is 3.19 eV, and without phonons nothing is absorbed between the two.", "The transition across r²SCAN+rVV10's least direct gap, at Γ, is weak: its Kane energy 2|p|²/m is 0.13 eV, as a mean over polarisations. The first transition at that point whose mean Kane energy is 1 eV or more lies 1.84 eV higher.", "Direct absorption that is under 1 per μm, but can still matter in a thick piece, begins at the least direct gap of 3.28 eV.", "Some polarisation reaches 1 per μm at 3.32 eV, but from 3.53 to 3.89 eV none does, and only at 4.41 eV do they all. The first polarisation lies along b and the last at 15° from c, 90° apart. In between, the strongest absorption falls back to 0.48 per μm, at 3.69 eV.", "Up to 10 eV, the mean ε₂, smoothed, has a peak of 2.7 at 6.9 eV.", "Sunlight (AM1.5G) offers 1.1 mA/cm² above the band gap of 3.19 eV, of which a film 500 nm thick on a mirror, with no reflection at its front, absorbs 0.3 by direct transitions. With only the radiative loss of a perfect absorber with that gap, a film's efficiency would be 0.7%.", "A weaker band lies below the main absorption, and the onset at 1 per μm may be either's.", "The remaining notes are on the crystal's structure and ground state.", "Another structure of this formula, one from the Materials Project in space group Pbcn, lies 85 meV per atom below the crystal."]}, "run_times": {"this_property": ["HSE06 single point with band energies (8 atoms, 96 k-points, bands at 1 k-point): 16 s on 16 vCPUs (AMD EPYC).", "r²SCAN+rVV10 single point with independent-particle optics, 2 runs (8 atoms, 175 k-points): 15 s (1 k-point for the optics, 12 empty bands) and 3.0 min (23 empty bands) on 4 vCPUs (AMD EPYC).", "Together these used 17 vCPU-minutes."]}}